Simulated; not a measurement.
{"formula": "V2NiIr9", "space_group": "P4/mmm", "property": "orbital make-up of the electronic states", "method": {"name": "r²SCAN, with Löwdin's projections of the states", "program": "our DFT code", "known_error": "In our tests on 61 crystals, our DFT code and VASP agreed within 0.05 eV on a centre and 1 point on a share nine times in ten, but another choice of orbitals often changes a share by 10 to 60% of itself, and typically moves a centre by 0.1 eV, or by 0.3 for an early metal's d and 0.7 for a metal's p."}, "notes": ["Our DFT code projects the states on free atoms' orbitals, made orthogonal by Löwdin's method, and our own script averages over energy, so counts and shares are approximate.", "A shell's centre is the mean energy of the middle 80% of its filled states, over all its element's atoms, and its marks are the means around their 10% and 90% points. Its count includes its share of the bonds, so a formally empty shell has one too.", "Energies are from the Fermi level, and states are counted down to −12 eV, or −17 for V 3d. A shell may have gaps between its marks, so its centre is a mean and needn't be a level. Weight in a distant band can pull a mark far out, and the centre too.", "Densities of states are of both spins, and are converged to about 5%, except beside narrow peaks and in dips. Those at the Fermi level are averaged over about 0.1 eV, so beside a steep edge they take in its tail.", "The rest of the states lies in shells that aren't named, such as most elements' outer s, or in no orbital, as between the atoms. Most metals' empty p shells aren't projected on, so their neighbours' counts and shares take in part of that weight.", "These states are calculated without spin–orbit coupling, which would split Ir 5d."], "caution": "The crystal's structure or ground state is in some doubt; see the notes after the results.", "values": {"filled_shells": {"V 3d": {"electrons_per_atom": 3.8, "centre_eV": -2.61, "lower_mark_eV": -6.0, "upper_mark_eV": -0.6}, "Ni 3d": {"electrons_per_atom": 8.7, "centre_eV": -2.02, "lower_mark_eV": -4.2, "upper_mark_eV": -0.5}, "Ir 5d": {"electrons_per_atom": 7.9, "centre_eV": -3.68, "lower_mark_eV": -6.4, "upper_mark_eV": -0.9}}, "states_at_the_fermi_level_per_eV_per_atom": 0.86, "mean_states_per_eV_per_atom_in_ranges_from_the_fermi_level": {"−1.5 to 0 eV": 1.1, "−0.3 to 0 eV": 0.94, "0 to 0.3 eV": 0.66, "0 to 1.5 eV": 0.88}, "shares_at_the_fermi_level_percent": {"Ir 5d": 63, "V 3d": 16, "Ni 3d": 13, "the rest": 9}, "states_at_the_fermi_level_per_eV_per_atom_of_its_element": {"V 3d": 0.8, "Ni 3d": 1.3, "Ir 5d": 0.72}}, "structure": {"cell": {"a": 3.8, "c": 11.386}, "sites": [["V", "2g", 0, 0, 0.3274], ["Ni", "1a", 0, 0, 0], ["Ir", "1c", 0.5, 0.5, 0], ["Ir", "2e", 0, 0.5, 0.5], ["Ir", "2h", 0.5, 0.5, 0.3339], ["Ir", "4i", 0, 0.5, 0.1687]], "relaxed_in": "r²SCAN", "starting_structure": "a calculated one from the Alexandria database"}, "ground_state": {"method": "r²SCAN", "program": "our DFT code", "energy_above_hull_meV_per_atom": 29, "magnetic_order": "antiferromagnetic", "kind_of_order_is_decided_in_this_method": false}, "notes_on_the_results": {"notes": ["Within 1.5 eV of the Fermi level the density of states, per eV and atom and averaged over about 0.1 eV, is highest (1.43) at −1.25 eV. Within 1.5 eV of the Fermi level it is lowest (0.59) at +0.20 eV.", "The remaining notes are on the crystal's structure and ground state.", "The magnetic order is undecided, since the lowest states are too close to rank with confidence. DFT often gives a metal weak moments that the real one lacks, so this one's may not be real."]}, "run_times": {"this_property": ["Our DFT code, r²SCAN single point with density of states (24 atoms, 225 k-points, 1,377-point k-mesh for the density of states, spin-polarised): 4.2 min on 16 vCPUs (AMD EPYC)."]}}